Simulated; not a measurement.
{"formula": "C11H7ClN4O", "space_group": "P-1", "property": "relaxed structure and formation energy", "method": {"name": "r²SCAN+rVV10", "program": "dft", "known_error": "On molecular and organic crystals with hydrogen in our tests, none with a Hubbard U, it put 14 formation energies 0.1 eV per atom below their measured enthalpies, and made volumes 5% too small, on average. Its competing phases and elements may have used any of our builds. Put on one zero, their energies agreed within 0.13 meV per atom in nine of ten, but about one magnetic run in fifty ended in another state."}, "notes": ["A learned potential took the relaxation's first steps, and DFT finished it. No distortion of lower symmetry was looked for, except any that an order of spins or orbitals brings, so the crystal may be unstable against one.", "The hull is built from a list of measured and predicted phases of these elements, in the same method. Most of those were relaxed by a learned potential and then loosely by DFT, which in a few left the potential's cell as it was.", "The formation energy leaves out zero-point energy, which matters with so much hydrogen.", "The cohesive energy is relative to free atoms, and not to free molecules.", "An organic compound can lie far above the hull and still keep, since its bonds change only over high barriers.", "The groups are judged by their atoms' distances, and leave out bonds to metals.", "A label such as C1 counts that element's sites, in the structure's order.", "The formation energy is relative to graphite, H₂ molecules, O₂ molecules, N₂ molecules and Cl₂ molecules.", "Our list of phases has no other structure of this formula, so none was compared.", "In a crystal of molecules, the gap in r²SCAN+rVV10 was typically 35 to 45% narrower than by G₀W₀ in our tests."], "structure": {"cell": {"a": 5.836, "b": 8.808, "c": 10.063, "alpha": 82.16, "beta": 82.34, "gamma": 81.74}, "sites": [["C", "2i", 0.0061, 0.2699, 0.0671], ["C", "2i", 0.0007, 0.842, 0.3719], ["C", "2i", 0.0682, 0.7266, 0.7938], ["C", "2i", 0.1171, 0.8172, 0.0053], ["C", "2i", 0.1352, 0.2699, 0.79], ["C", "2i", 0.1361, 0.8813, 0.2377], ["C", "2i", 0.1912, 0.3439, 0.0038], ["C", "2i", 0.2615, 0.3457, 0.865], ["C", "2i", 0.2925, 0.3483, 0.552], ["C", "2i", 0.3145, 0.9642, 0.2124], ["C", "2i", 0.4604, 0.4151, 0.8074], ["H", "2i", 0.1007, 0.0547, 0.5901], ["H", "2i", 0.1087, 0.7847, 0.4494], ["H", "2i", 0.2108, 0.3568, 0.4596], ["H", "2i", 0.2849, 0.4019, 0.0636], ["H", "2i", 0.2947, 0.4641, 0.5779], ["H", "2i", 0.4103, 0.9936, 0.1158], ["H", "2i", 0.4703, 0.2902, 0.5341], ["O", "2i", 0.2762, 0.8913, 0.9559], ["N", "2i", 0.0385, 0.8123, 0.1436], ["N", "2i", 0.1327, 0.7214, 0.6804], ["N", "2i", 0.1539, 0.2617, 0.6586], ["N", "2i", 0.3714, 0.5295, 0.2335], ["Cl", "2i", 0.4056, 0.0362, 0.3446]], "relaxed_in": "r²SCAN+rVV10", "before_relaxation": {"source": "a measured one from the Crystallography Open Database", "space_group": "P-1", "cell": {"a": 5.901, "b": 8.991, "c": 10.139, "alpha": 82.41, "beta": 81.74, "gamma": 82.15}, "sites": [["C", "2i", 0.0002, 0.2671, 0.069], ["C", "2i", 0.0004, 0.8371, 0.3706], ["C", "2i", 0.0759, 0.7318, 0.7908], ["C", "2i", 0.1208, 0.818, 0.0042], ["C", "2i", 0.132, 0.271, 0.7926], ["C", "2i", 0.1381, 0.8781, 0.2373], ["C", "2i", 0.1824, 0.3406, 0.0065], ["C", "2i", 0.2546, 0.3448, 0.8684], ["C", "2i", 0.2942, 0.3488, 0.5557], ["C", "2i", 0.3129, 0.9601, 0.2124], ["C", "2i", 0.4546, 0.4144, 0.8116], ["H", "2i", 0.088, 0.074, 0.599], ["H", "2i", 0.095, 0.787, 0.435], ["H", "2i", 0.224, 0.356, 0.475], ["H", "2i", 0.263, 0.39, 0.057], ["H", "2i", 0.294, 0.447, 0.58], ["H", "2i", 0.398, 0.985, 0.125], ["H", "2i", 0.452, 0.301, 0.542], ["O", "2i", 0.2773, 0.892, 0.956], ["N", "2i", 0.0413, 0.8105, 0.142], ["N", "2i", 0.1397, 0.7272, 0.6783], ["N", "2i", 0.1527, 0.2633, 0.6617], ["N", "2i", 0.3794, 0.5308, 0.2278], ["Cl", "2i", 0.4009, 0.0288, 0.3461]]}}, "values": {"formation_energy_eV_per_atom": -0.006, "energy_above_hull_meV_per_atom": 342, "cohesive_energy_eV_per_atom": 5.19, "band_gap_eV": 2.55, "gap_is_direct": false, "least_direct_gap_eV": 2.58, "density_g_per_cm3": 1.63, "volume_Å3_per_atom": 10.49, "magnetic_order": "none", "covalent_groups_of_non_metals_per_formula_unit": {"C11H7ClN4O": 1}, "dimensions_of_bonding": 0, "is_polar": false, "nearest_neighbours_Å": {"C–H": 1.07, "C–N": 1.16, "C–O": 1.22, "C–C": 1.33, "C–Cl": 1.72}, "neighbours": {"C1 and C8": "3 C at 1.38 to 1.44 Å", "C2": "2 H at 1.09 and 1.10 Å (108° apart), 1 N at 1.46 Å and 1 C at 1.49 Å (N–C–C 103°)", "C3 and C11": "1 N at 1.16 Å and 1 C at 1.41 Å (N–C–C 176 to 179°)", "C4": "1 O at 1.22 Å, 1 N at 1.40 Å and 1 C at 1.44 Å", "C5": "2 N at 1.32 and 1.38 Å and 1 C at 1.41 Å", "C6": "2 C at 1.33 and 1.49 Å and 1 N at 1.41 Å", "C7": "1 H at 1.08 Å and 2 C at 1.38 and 1.40 Å (C–C–C 122°)", "C9": "3 H at 1.09 Å and 1 N at 1.45 Å", "C10": "1 H at 1.07 Å, 1 C at 1.33 Å and 1 Cl at 1.72 Å (C–C–Cl 119°)", "H1, H2, H3, H4, H5, H6 and H7": "1 C at 1.07 to 1.10 Å", "O": "1 C at 1.22 Å", "N1 and N3": "3 C at 1.32 to 1.46 Å", "N2 and N4": "1 C at 1.16 Å", "Cl": "1 C at 1.72 Å"}, "lowest_mixture_of_other_formulas": [{"formula": "C", "share_of_atoms": 0.438}, {"formula": "NH4Cl", "space_group": "P-43m", "share_of_atoms": 0.25, "formation_energy_eV_per_atom": -0.706, "structure_is_from": "the Materials Project"}, {"formula": "NH4CH2O2N", "space_group": "Ibam", "share_of_atoms": 0.229, "formation_energy_eV_per_atom": -0.731, "structure_is_from": "the Materials Project"}, {"formula": "N2", "space_group": "P4_2/mnm", "share_of_atoms": 0.083, "formation_energy_eV_per_atom": -0.047, "structure_is_from": "the Materials Project"}], "energy_above_that_mixture_meV_per_atom": 342}, "measured": ["Measured at 120 K: a = 5.901 Å, b = 8.991 Å, c = 10.139 Å, α = 82.41°, β = 81.74° and γ = 82.15° (Sucunza et al., Chemical communications (Cambridge, England), 2011; COD 7112704). The relaxed volume is 3.9% smaller. In the measured cell, the relaxed fractional coordinates put every atom but H within 0.08 Å of its measured place, and every H within 0.21 Å. A measured place of H is often rough, above all where it was found with X-rays, which hardly see H and put it too near the atom that it is bonded to.", "Measured: volume 10.91 Å³/atom (120 K, diffraction)."], "notes_on_the_results": {"notes": ["The strongest bonds, judged by their lengths, form separate C₁₁H₇ON₄Cl groups, and the shortest contact between those is H–O at 2.21 Å. Between atoms other than H it is N–N at 3.04 Å.", "No moments survive from a start with parallel spins.", "The band gap is indirect, from a point near k = (0.29, 0.17, −0.05) to the zone-boundary point k = (0.5, 0.5, 0). The least direct gap lies at a point near k = (−0.44, 0.07, 0.01). Here k is in the reciprocal axes of the conventional cell."]}, "run_times": {"relaxation_and_ground_state": ["The learned potential PET-MAD, first guess at the structure, which DFT may not use (48 atoms): 31 s on 4 vCPUs (AMD EPYC).", "r²SCAN+rVV10 single point (48 atoms, 20 k-points, spin-polarised): 10 s on 16 vCPUs (AMD EPYC).", "r²SCAN+rVV10 relaxation, 3 runs (48 atoms): from 12 s (24 k-points, 2 steps) to 38 s (84 k-points, 2 steps) on 16 vCPUs (AMD EPYC), summing to 87 s.", "r²SCAN+rVV10 single point with band energies, 3 runs (48 atoms, 24 k-points): from 13 s (bands at 15 k-points) to 28 s (bands at 86 k-points) on 16 vCPUs (AMD EPYC), summing to 58 s.", "Together these used 43 vCPU-minutes."]}}